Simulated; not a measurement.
{"formula": "La3B4", "space_group": "Immm", "property": "optical response and colour of a metal", "method": {"name": "r²SCAN", "program": "dft", "known_error": "In our tests on 21 metals, its reflectance near 633 nm missed the measured one by 4 percentage points in the median, but by 19 to 28 in copper, TiN and AuAl₂, and in an earlier test by 38 in VN."}, "notes": ["The spectrum is that of independent particles, without local fields or spin–orbit coupling. The free electrons' damping isn't calculated, but taken as 0.1 eV. The transitions between bands are smeared by 0.1 eV, and their lifetimes, which would smooth peaks and dips, are left out.", "A reflectance is a flat surface's at normal incidence, and the colour is that of its mirror reflection in daylight. They and ε are means over polarisations. The film is free-standing and has that mean ε, and the sunlight is AM1.5G. The sphere is far smaller than the wavelength, and a value for a range is a mean over photon energy.", "The lowest plasmon is taken as the first energy at which ε₁ rises through zero with an ε₂ under 2, or under 5 if that zero is sharp. The strongest peak of energy loss can lie far higher. Over 8 eV ε₁ often grazes zero, so the plasmon can be many eV wide, and another zero could have counted. Its energy hasn't been tested against measurement."], "caution": "The crystal's structure or ground state is in some doubt; see the notes after the results.", "values": {"unscreened_plasma_energy_of_free_electrons_eV": 4.86, "least_unscreened_plasma_energy_over_polarisations_eV": 2.31, "polarisation_of_plasmon_and_onset": "along a", "lowest_plasmon_eV": 9.94, "interband_onset_eV": null, "reflectance_percent": {"450 nm": 45, "550 nm": 46, "633 nm": 52, "650 nm": 53}, "permittivity_at_633_nm": {"ε1": -5.0, "ε2": 11}, "interband_ε2": {"0.5 eV": 35, "0.75 eV": 26, "1 eV": 20, "1.25 eV": 16, "1.5 eV": 16, "2 eV": 10, "3 eV": 9.6, "5 eV": 5.7}, "plasmonic_quality_−ε1/ε2_at_633_nm": 0.45, "colour_CIELAB": {"L*": 74, "a*": 5, "b*": 2, "C*": 5}, "sunlight_absorbed_by_an_opaque_piece_percent": 45, "daylight_through_a_10_nm_film_percent": 42, "width_of_hyperbolic_range_eV": 0.0, "absorption_of_a_small_sphere_in_water_um2_per_um3": {"400 to 700 nm": 20, "700 to 1350 nm": 7.6}, "mean_interband_ε2_from_800_to_2500_nm": 21}, "structure": {"cell": {"a": 3.179, "b": 3.896, "c": 22.251}, "sites": [["La", "2a", 0, 0, 0], ["La", "4j", 0.5, 0, 0.1659], ["B", "4i", 0, 0, 0.4224], ["B", "4j", 0.5, 0, 0.4042]], "relaxed_in": "r²SCAN", "starting_structure": "a guess, made by putting other elements into a known structure and scaling its cell"}, "ground_state": {"method": "r²SCAN", "program": "dft", "energy_above_hull_meV_per_atom": 58, "magnetic_order": "ferrimagnetic"}, "notes_on_the_results": {"notes": ["The free electrons' plasma energy is 4.86 eV (7.5 along a, 3.2 along b and 2.3 along c). The plasmon is given for light polarised along a, where the crystal conducts best. With the transitions between bands, the lowest plasmon lies at 9.94 eV, where that polarisation's ε₁ rises through zero and ε₂, with the free electrons' part, is 1.7.", "For light polarised along a, the ε₂ of the transitions between bands is already over 1 at 0.3 eV, the lowest energy that is looked at, so no onset is given. A clear window, in which it stays under 1 just above the plasmon, is looked for only where the plasmon lies under 5 eV.", "At 633 nm, by axis, ε is −17 + 14i along a, 2.5 + 9.7i along b and −0.67 + 9.3i along c. Depending on the polarisation, it reflects 75% along a, 37% along b and 43% along c, a contrast of 38 points.", "The absorption of a small sphere of it in water has no strong, clear peak between 0.5 and 5 eV, but rises to 64 μm² per μm³ by 5 eV. The sphere's plasmon needs ε₁ near −3.5 and a small ε₂.", "From 1.48 eV to 6.26 eV, ε₁ is negative for one polarisation and positive for another, and that is the widest of several such stretches. But to count as hyperbolic it has to be larger in size than ε₂ in both, and no such range is 0.05 eV wide. Within that stretch it comes nearest at 2.43 eV, where ε is −7.7 + 9.4i along a, 2.6 + 9.2i along b and 5.4 + 6.7i along c.", "These are the figures of the magnetic order that is given, and can change much with that order. The plasma energy and colour can be far off if the moments are false. Local fields would change ε most for light polarised perpendicular to its layers. r²SCAN misplaces the f levels of La, so the transitions from or to them are unreliable.", "The remaining notes are on the crystal's structure and ground state.", "The crystal's relaxation moved far from the starting structure.", "DFT often gives a metal weak moments that the real one lacks, so this one's may not be real."]}, "run_times": {"this_property": ["r²SCAN single point with independent-particle optics (7 atoms, 800 k-points, 400-point k-mesh for the optics, 102 bands, k·p interpolation between the k-points, spin-polarised): 76 s on 16 vCPUs (AMD EPYC)."]}}